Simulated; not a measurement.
{"formula": "Sr2BiV3O11", "space_group": "P-1", "property": "point defect", "of": {"defect": "Bi on Sr's site", "site": ["Sr", "2i", 0.147, 0.2543, 0.4761]}, "method": {"name": "HSE06 supercell at one k-point, with the atoms held where r²SCAN left them after a search in PBEsol, and corrected for its size", "program": "VASP 6.6.1, with our DFT code for the band gap and the permittivities, and pydefect 0.10.1 for the correction"}, "notes": ["Each charge's spin was chosen at a k-point that splits degenerate levels, and in PBEsol unless another came close there, so a higher one may be the true one. Only the nearest neighbours are listed, so longer bonds may be left out.", "In such a compound of Bi and V, HSE06's gap may be too wide as well as too narrow, and the levels' depths err with it."], "caution": "Some of these results are doubtful; see the notes after them.", "values": {"host_band_gap_eV": 4.05, "stable_charges": null, "transition_levels": [{"charges": "+3/+1", "above_valence_band_eV": null, "below_conduction_band_eV": null}, {"charges": "+1/-1", "above_valence_band_eV": null, "below_conduction_band_eV": null}]}, "structure": {"cell": {"a": 6.984, "b": 7.009, "c": 10.225, "alpha": 98.87, "beta": 95.76, "gamma": 92.54}, "sites": [["Sr", "2i", 0.147, 0.2543, 0.4761], ["Sr", "2i", 0.1583, 0.6079, 0.8646], ["Bi", "2i", 0.3468, 0.076, 0.1406], ["V", "2i", 0.1392, 0.1114, 0.8351], ["V", "2i", 0.3423, 0.7634, 0.5391], ["V", "2i", 0.3683, 0.5769, 0.237], ["O", "2i", 0.0451, 0.0578, 0.2327], ["O", "2i", 0.084, 0.2584, 0.9726], ["O", "2i", 0.1634, 0.4655, 0.2633], ["O", "2i", 0.1861, 0.9139, 0.489], ["O", "2i", 0.2002, 0.2576, 0.7301], ["O", "2i", 0.1998, 0.6041, 0.5986], ["O", "2i", 0.3276, 0.7493, 0.1375], ["O", "2i", 0.3285, 0.9719, 0.8927], ["O", "2i", 0.4686, 0.1264, 0.3506], ["O", "2i", 0.4734, 0.6596, 0.4055], ["O", "2i", 0.4926, 0.4026, 0.1561]], "relaxed_in": "r²SCAN", "starting_structure": "a calculated one from the Materials Project"}, "ground_state": {"method": "r²SCAN", "program": "our DFT code", "energy_above_hull_meV_per_atom": 0, "magnetic_order": "none"}, "notes_on_the_results": {"notes": ["Charges from +3 to −1 were calculated, in a supercell of 68 atoms whose images lie 9.7 Å apart. There, at one mean-value k-point, away from Γ, VASP relaxed 20 defect structures with PBEsol, and then, with r²SCAN, the best at each charge that the defect held. A relaxation stops, often at its first step in the second functional, once it is predicted to gain under 4 meV more in the first or 8 meV in the second, and that gain is counted. One that runs out of steps may have up to 50 meV left. The size correction (after Kumagai and Oba) uses a static permittivity of 12.8 to 20.0 by axis. Of two sites it is on the one that is lowest at a charge of +3, by 0.03 eV in PBEsol. Its other charges were started only there, and on another site its levels may differ.", "VASP then ran HSE06 on four of the defect's structures and on the perfect cell, with the atoms held. Those are the states that were stable in r²SCAN or might become so, and the hybrid hasn't tested any other charge. The valence-band top is the perfect cell's highest level, moved by r²SCAN's step from its k-point to the true top, and the gap of 4.0 eV is HSE06's by our DFT code. These values leave out spin–orbit coupling, which narrows the ground state's gap by 0.09 eV.", "The study in r²SCAN has these doubts. At a charge of −1, but for the move of the conduction-band bottom to HSE06's, electrons are bound hardly more deeply than in the perfect crystal, if at all, and may lie on the host. So that charge isn't counted. Whether a charge more negative than +2 is stable isn't known, since that turns on an energy that this method can't give. The hybrid ran only on its structures, so a level beside a charge of −1 isn't settled here either.", "As the Fermi level rises through the gap, the defect's charge seems to go from +3 to +1, then −1. (+3/+1) isn't settled: at a charge of +2, the search for a trapped electron found only one that has at most a quarter of its orbital on any one atom, and whose depth this method can't give. Such a carrier can still be a small polaron that one atom shares with its neighbours. By r²SCAN or r²SCAN+rVV10, with the self-interaction taken out, most that we examined had over two thirds of their orbital on seven atoms. Whatever that state's energy, the charges +3 and +1 cross 0.80 eV above the valence-band top and 3.24 eV below the conduction-band bottom. The charge of +1 may not be stable at all, since the state at a charge of +2 may lie lower. (+1/−1) isn't settled, and came out 2.94 eV above the valence-band top and 1.10 eV below the conduction-band bottom. It takes more than one electron at once (negative U), and there the charge 0 lies 0.21 eV higher.", "Counting from the valence-band top, the study from r²SCAN's energies, in the same gap, has (+3/+1) unsettled at 0.77 eV; (+1/0) at 3.70 eV; (0/−1) at 3.73 eV. Not all of that study's levels are settled.", "At a charge of +3, it has 7 O at 2.17 to 2.92 Å, where Sr had 9 O at 2.44 to 2.82 Å (of which 2 O are now 3.17 to 3.32 Å away), and lies 0.4 Å off the site. At a charge of +1, it has 8 O at 2.17 to 2.89 Å, where Sr had 9 O at 2.44 to 2.82 Å (of which 1 O is now 3.15 Å away). At a charge of −1, with two unpaired electrons and 91% of the atoms' spin on two V, it has 8 O at 2.15 to 2.90 Å, where Sr had 9 O at 2.44 to 2.82 Å (of which 1 O is now 3.21 Å away), and lies 0.3 Å off the site.", "At a charge of 0, HSE06 leaves a force of 2.3 eV/Å, net of any in the perfect cell, on an atom of a localised state that misses being stable by 0.21 eV, so that state might gain up to some tenths of an eV by relaxing.", "The remaining notes are on the crystal's structure and ground state.", "Without spin–orbit coupling, a wide gap in r²SCAN of an oxide of Bi is typically within about 10% of the measured edge of absorption."], "on_the_method": {"known_error": "This sort of defect wasn't checked systematically, but donors' levels deeper than 0.1 eV were 0.3 eV from measured ones on average, and anion vacancies' 0.5 eV."}}, "run_times": {"this_property": ["Our DFT code, r²SCAN single point (34 atoms, 24 k-points): 10 s on 16 vCPUs (AMD EPYC).", "Our DFT code, HSE06 single point with band energies (34 atoms, 12 k-points, bands at 2 k-points): 3.6 min on 16 vCPUs (AMD EPYC).", "Our DFT code, r²SCAN single point with band energies (34 atoms, 40 k-points, bands at 4 k-points): 15 s on 16 vCPUs (AMD EPYC).", "Our DFT code, r²SCAN DFPT Γ-point phonons, permittivity and Born charges with their ground state (34 atoms, 24 k-points, further k-points of its own for the field's response): 2.3 min on 16 vCPUs (Intel Xeon).", "pydefect, finite-size charge corrections, 33 runs: 2 to 4 s each on 4 vCPUs, summing to 87 s.", "Its runs, timed or not, include those on the perfect crystal, and the semilocal search for the defect's structures."]}}